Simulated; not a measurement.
{"formula": "Ta2Ir2SnGe", "space_group": "Pm", "property": "electric field gradients and quadrupole couplings", "method": {"name": "r²SCAN", "program": "dft", "known_error": "These runs use's own PAW data, which differ from the ground state's."}, "notes": ["The gradients are for atoms at rest. Vzz is the tensor's principal value of largest size. A coupling is the size of eQVzz/h, for the isotope's tabulated quadrupole moment Q (Stone, IAEA, INDC(NDS)-0833, 2021). A site's number counts its element's sites in the structure's order.", "Spin–orbit coupling is left out, which can move the gradients at and beside Ta, Ir and Sn. In our tests it moved some heavy elements' by next to nothing, and Bi's in Bi₂Se₃ by over half.", "The remaining notes are on the crystal's structure and ground state.", "In an intermetallic compound, boride, carbide or silicide of a transition metal, the gap in r²SCAN can be too wide as well as too narrow."], "caution": "Some of these results are doubtful; see the notes after them.", "values": {"sites": {"Ta1": {"Vzz_1e21_V_per_m2": -1.11, "asymmetry": 0.78, "isotope": "181Ta", "quadrupole_coupling_size_MHz": 85.1, "highest_NQR_line_MHz": 17.1}, "Ta2": {"Vzz_1e21_V_per_m2": -1.63, "asymmetry": 0.55, "isotope": "181Ta", "quadrupole_coupling_size_MHz": 125, "highest_NQR_line_MHz": 25.9}, "Ta3": {"Vzz_1e21_V_per_m2": 1.87, "asymmetry": 0.1, "isotope": "181Ta", "quadrupole_coupling_size_MHz": 143, "highest_NQR_line_MHz": 30.6}, "Ta4": {"Vzz_1e21_V_per_m2": -3.08, "asymmetry": 0.38, "isotope": "181Ta", "quadrupole_coupling_size_MHz": 236, "highest_NQR_line_MHz": 49.9}, "Ta5": {"Vzz_1e21_V_per_m2": 3.89, "asymmetry": 0.07, "isotope": "181Ta", "quadrupole_coupling_size_MHz": 298, "highest_NQR_line_MHz": 63.9}, "Ta6": {"Vzz_1e21_V_per_m2": 1.87, "asymmetry": 0.58, "isotope": "181Ta", "quadrupole_coupling_size_MHz": 143, "highest_NQR_line_MHz": 29.7}, "Ta7": {"Vzz_1e21_V_per_m2": -1.84, "asymmetry": 0.95, "isotope": "181Ta", "quadrupole_coupling_size_MHz": 141, "highest_NQR_line_MHz": 27.3}, "Ta8": {"Vzz_1e21_V_per_m2": 3.26, "asymmetry": 0.12, "isotope": "181Ta", "quadrupole_coupling_size_MHz": 250, "highest_NQR_line_MHz": 53.5}, "Ir1": {"Vzz_1e21_V_per_m2": -1.42, "asymmetry": 0.04, "Vzz_axis": "along its bonds to Ge and Ta", "isotope": "191Ir", "quadrupole_coupling_size_MHz": 28.1, "highest_NQR_line_MHz": 14.1}, "Ir2": {"Vzz_1e21_V_per_m2": 2.25, "asymmetry": 0.24, "Vzz_axis": "along its bonds to Sn and Ta", "isotope": "191Ir", "quadrupole_coupling_size_MHz": 44.4, "highest_NQR_line_MHz": 22.4}, "Ir3": {"Vzz_1e21_V_per_m2": -0.91, "asymmetry": 0.93, "Vzz_axis": "along b", "isotope": "191Ir", "quadrupole_coupling_size_MHz": 17.9, "highest_NQR_line_MHz": 10.2}, "Ir4": {"Vzz_1e21_V_per_m2": -0.66, "asymmetry": 0.12, "Vzz_axis": "at 59° to its shortest bond (to Ta)", "isotope": "191Ir", "quadrupole_coupling_size_MHz": 12.9, "highest_NQR_line_MHz": 6.49}, "Ir5": {"Vzz_1e21_V_per_m2": 2.14, "asymmetry": 0.36, "Vzz_axis": "along c (along its bonds to Ge and Ta)", "isotope": "191Ir", "quadrupole_coupling_size_MHz": 42.2, "highest_NQR_line_MHz": 21.5}, "Ir6": {"Vzz_1e21_V_per_m2": 0.88, "asymmetry": 0.52, "Vzz_axis": "at 64° to its shortest bond (to Ta)", "isotope": "191Ir", "quadrupole_coupling_size_MHz": 17.3, "highest_NQR_line_MHz": 9.03}, "Ir7": {"Vzz_1e21_V_per_m2": -2.75, "asymmetry": 0.71, "Vzz_axis": "at 15° to its shortest bond (to Ge)", "isotope": "191Ir", "quadrupole_coupling_size_MHz": 54.2, "highest_NQR_line_MHz": 29.3}, "Ir8": {"Vzz_1e21_V_per_m2": -2.36, "asymmetry": 0.15, "Vzz_axis": "along a (along its bonds to Ge and Ta)", "isotope": "191Ir", "quadrupole_coupling_size_MHz": 46.6, "highest_NQR_line_MHz": 23.4}, "Sn1": {"Vzz_1e21_V_per_m2": -0.72, "asymmetry": 0.08}, "Sn2": {"Vzz_1e21_V_per_m2": -1.92, "asymmetry": 0.95}, "Sn3": {"Vzz_1e21_V_per_m2": 1.78, "asymmetry": 0.03}, "Sn4": {"Vzz_1e21_V_per_m2": 2.13, "asymmetry": 0.68}, "Ge1": {"Vzz_1e21_V_per_m2": -0.62, "asymmetry": 0.88, "isotope": "73Ge", "quadrupole_coupling_size_MHz": 2.94, "highest_NQR_line_MHz": 0.457}, "Ge2": {"Vzz_1e21_V_per_m2": -1.42, "asymmetry": 0.14, "isotope": "73Ge", "quadrupole_coupling_size_MHz": 6.73, "highest_NQR_line_MHz": 1.12}, "Ge3": {"Vzz_1e21_V_per_m2": 1.3, "asymmetry": 0.77, "isotope": "73Ge", "quadrupole_coupling_size_MHz": 6.16, "highest_NQR_line_MHz": 0.975}, "Ge4": {"Vzz_1e21_V_per_m2": 0.89, "asymmetry": 0.49, "isotope": "73Ge", "quadrupole_coupling_size_MHz": 4.21, "highest_NQR_line_MHz": 0.688}}}, "structure": {"cell": {"a": 10.549, "b": 4.305, "c": 10.559, "beta": 109.48}, "sites": [["Ta", "1a", 0, 0, 0], ["Ta", "1a", 0.2444, 0, 0.7519], ["Ta", "1a", 0.4943, 0, 0.4901], ["Ta", "1a", 0.7496, 0, 0.2475], ["Ta", "1b", 0.1217, 0.5, 0.367], ["Ta", "1b", 0.3703, 0.5, 0.1227], ["Ta", "1b", 0.6263, 0.5, 0.8763], ["Ta", "1b", 0.8696, 0.5, 0.6219], ["Ir", "1a", 0.2437, 0, 0.9993], ["Ir", "1a", 0.4975, 0, 0.7479], ["Ir", "1a", 0.7407, 0, 0.4913], ["Ir", "1a", 0.9994, 0, 0.2437], ["Ir", "1b", 0.12, 0.5, 0.6289], ["Ir", "1b", 0.3699, 0.5, 0.3648], ["Ir", "1b", 0.6289, 0.5, 0.128], ["Ir", "1b", 0.8779, 0.5, 0.878], ["Sn", "1a", 0.4977, 0, 0.9995], ["Sn", "1a", 0.7479, 0, 0.7471], ["Sn", "1a", 0.9969, 0, 0.4966], ["Sn", "1b", 0.3704, 0.5, 0.6206], ["Ge", "1a", 0.2468, 0, 0.2459], ["Ge", "1b", 0.1217, 0.5, 0.8748], ["Ge", "1b", 0.6213, 0.5, 0.3702], ["Ge", "1b", 0.8742, 0.5, 0.123]], "relaxed_in": "r²SCAN", "starting_structure": "a calculated one from the Open Quantum Materials Database"}, "ground_state": {"method": "r²SCAN", "program": "dft", "energy_above_hull_meV_per_atom": 17, "magnetic_order": "none"}, "notes_on_the_results": {"notes": ["By Löwdin's projections in the DFT code, Ir2's d orbitals hold 8.03 electrons, and dxy + dx²−y² − (dxz + dyz)/2 − dz² is 0.00, with z along the axis of Vzz; Ir7's d orbitals hold 7.98 electrons, and dxy + dx²−y² − (dxz + dyz)/2 − dz² is 0.00, with z along the axis of Vzz; Ir8's d orbitals hold 7.98 electrons, and dxy + dx²−y² − (dxz + dyz)/2 − dz² is 0.00, with z along the axis of Vzz. These counts move charge from anions to cations, so they compare only between sites with like neighbours, and to about 0.03 electron. A positive imbalance makes Vzz more positive, but uneven p orbitals, which aren't counted, often outweigh it.", "The gradient at Ir1, Ir2, Ir3, Ir4, Ir5, Ir6, Ir7 and Ir8 is less sure than the known error says.", "Where the asymmetry is near 1, Vzz's sign and axis say little."]}, "run_times": {"this_property": ["r²SCAN single point with electric field gradients (24 atoms, 84 k-points): 1.8 min on 4 vCPUs (Intel Xeon).", "r²SCAN single point (24 atoms, 84 k-points): 73 s on 16 vCPUs (Intel Xeon).", "Together these used 27 vCPU-minutes."]}}